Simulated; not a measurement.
{"formula": "ZrV2Se4", "space_group": "Cm", "property": "dielectric response", "method": {"name": "r²SCAN finite displacements for the vibrations and the Born charges, by forces and Berry phases, and PBEsol+U (U = 2.4 eV on V) perturbation theory for the electronic permittivity, at 0 K, in its magnetic order and averaged over that order's domains", "program": "dft", "known_error": "In our tests on magnetic insulators, nearly all with a U, PBEsol's electronic permittivity on its own structures was typically 17% above the measured one (17 crystals, whose mean errors ran from 5 to 40%), and in CrN, where it stood in as it does here, both permittivities were about 35% above those of one measured film."}, "notes": ["The indices and the reflectance, at normal incidence, hold well below the gap and above the vibrations, and the polarisability is by Clausius and Mossotti's relation. A single permittivity is a mean over directions, and the single index and the reflectance follow from the mean electronic permittivity. The principal indices are listed lowest first, and the birefringence is their spread.", "Tensors have x along a and y in the plane of a and b, and a Born tensor is that of the atom at its site's listed position, with a row for each direction of the field. An element's sites are numbered in the structure's order.", "The listed frequencies are harmonic, at Γ and transverse, with each degenerate set given once. Stability away from Γ wasn't calculated.", "The static permittivity is for a cell that keeps its shape, so it leaves out any part from a piezoelectric strain.", "The remaining notes are on the crystal's structure and ground state.", "r²SCAN can choose the wrong magnetic order, or give one to a crystal that really has none."], "caution": "Some of these results are doubtful; see the notes after them.", "values": {"static_permittivity": 19.1, "electronic_permittivity": 13.5, "ionic_permittivity": 5.54, "refractive_index": 3.68, "principal_refractive_indices": [3.446, 3.729, 3.844], "birefringence": 0.398, "reflectance_below_the_gap": 0.328, "electronic_polarisability_Å3_per_formula_unit": 28.5, "static_permittivity_tensor": [[15.9, 0, 0.2], [0, 23.2, 0], [0.2, 0, 18.1]], "electronic_permittivity_tensor": [[12.4, 0, 0.9], [0, 14.8, 0], [0.9, 0, 13.3]], "born_charges_e": [{"site": "Zr", "mean": 5.18, "tensor": [[4.27, 0, -0.48], [0, 6.0, 0], [-0.26, 0, 5.28]]}, {"site": "V1", "mean": 0.96, "tensor": [[1.03, 0, 0.54], [0, 0.95, 0], [-0.01, 0, 0.9]]}, {"site": "V2", "mean": 0.6, "tensor": [[0.54, 0, 0.23], [0, 0.79, 0], [0.42, 0, 0.48]]}, {"site": "Se1", "mean": -1.29, "tensor": [[-1.33, 0, -0.13], [0, -0.92, 0], [0.09, 0, -1.62]]}, {"site": "Se2", "mean": -1.71, "tensor": [[-0.52, 0, -0.67], [0, -2.5, 0], [-0.55, 0, -2.11]]}, {"site": "Se3", "mean": -1.74, "tensor": [[-1.45, 0, -0.07], [0, -2.28, 0], [0.33, 0, -1.48]]}, {"site": "Se4", "mean": -2.01, "tensor": [[-2.56, 0, 0.59], [0, -2.03, 0], [-0.03, 0, -1.45]]}], "infrared_active_frequencies_cm-1": [92, 101, 124, 125, 131, 159, 166, 172, 176, 190, 196, 212, 218, 227, 229, 240, 251, 272], "permittivity_that_each_adds": [0.91, 0.52, 0.55, 0.24, 0.24, 0.18, 0.0, 0.1, 1.03, 0.07, 0.24, 0.09, 0.14, 0.2, 0.35, 0.02, 0.37, 0.29], "other_optical_frequencies_cm-1": [], "highest_polar_longitudinal_frequency_cm-1": 283}, "structure": {"cell": {"a": 13.728, "b": 3.717, "c": 6.501, "beta": 116.84}, "sites": [["Zr", "2a", 0, 0, 0], ["V", "2a", 0.2559, 0, 0.2853], ["V", "2a", 0.5111, 0, 0.5727], ["Se", "2a", 0.1404, 0, 0.8331], ["Se", "2a", 0.3673, 0, 0.7286], ["Se", "2a", 0.626, 0, 0.3228], ["Se", "2a", 0.888, 0, 0.2654]], "relaxed_in": "r²SCAN", "starting_structure": "a calculated one, made by putting other elements into a structure from the Materials Project or the Crystallography Open Database and relaxing it with the learned potential PET-OMat"}, "ground_state": {"method": "r²SCAN", "program": "dft", "energy_above_hull_meV_per_atom": 0, "magnetic_order": "antiferromagnetic"}, "notes_on_the_results": {"notes": ["Perturbation theory here doesn't take r²SCAN with spin, so the electronic permittivity is PBEsol+U's, on the same structure. HSE06 gave no electronic permittivity. The response to a field didn't converge with the k-points of our usual mesh, and no finer one was run. So PBEsol stood in for HSE06, with a U of 2.4 eV on V. In our tests PBEsol+U's value was 8 to 34% above HSE06's in seven magnets, and 81% in one with a narrow gap, so it doesn't compare well with another crystal's in HSE06.", "Of the 5.54 that the ions add to the mean permittivity, 1.03 comes from the vibration at 176 cm⁻¹ (kinetic energy 55% Se and 41% Zr), 0.91 from that at 92 cm⁻¹ (55% Se, 31% Zr and 13% V) and 0.55 from that at 124 cm⁻¹ (49% Se, 35% Zr and 16% V). The polar vibrations' mean frequency, weighted by what each adds and taken over inverse squares, is 135 cm⁻¹.", "The lowest optical vibration's kinetic energy is 55% Se, 31% Zr and 13% V, and the highest one's 35% Zr, 33% Se and 31% V.", "With so narrow a gap the electronic permittivity can be far off.", "Whether it has a gap depends on its magnetic state, since it is a metal in at least one other that was tried.", "For comparison, the crystal was relaxed again and calculated wholly in PBEsol, with a U of 2.4 eV on V. Its volume there is 2.1% smaller. Its gap on the k-mesh is then 0.41 eV. That gives a mean electronic permittivity of 13.75 and a static one of 19.7, with the lowest vibration at 90 cm⁻¹. That relaxation, and any run in PBEsol with phonons or Berry phases, count in this record's times, but not in its values.", "A separate calculation in HSE06, on the structure that is given, and free to go on to a finer k-mesh, gave a mean electronic permittivity of 9.93.", "The remaining notes are on the crystal's structure and ground state.", "In its magnetic order, a distortion shifts atoms by up to 0.02 Å, which is averaged out in the structure that is given.", "Without a U, the gap in r²SCAN of a compound with moments on an open d shell can be several times too narrow."]}, "run_times": {"this_property": ["r²SCAN finite-difference Γ-point phonons with their ground state (14 atoms, 150 k-points, spin-polarised): 17 min on 16 vCPUs (AMD EPYC).", "r²SCAN single point with Berry-phase polarisation, 43 runs (14 atoms, 180 k-points, spin-polarised): 39 s to 1.8 min each on 16 vCPUs, summing to 38 min.", "HSE06 single point (14 atoms, 36 k-points, spin-polarised): 65 s on 16 vCPUs (AMD EPYC).", "HSE06 DFPT permittivity and Born charges with their ground state (14 atoms, 36 k-points, spin-polarised): 57 min on 32 vCPUs (Intel Xeon).", "PBEsol+U single point, 6 runs (14 atoms, spin-polarised): from 14 s (3×3×3 k-mesh, light settings) to 34 s (48 k-points) on 4 vCPUs, summing to 2.1 min.", "PBEsol+U single point, 3 runs (14 atoms, spin-polarised): from 21 s (150 k-points) to 46 s (192 k-points) on 16 vCPUs (AMD EPYC), summing to 1.7 min.", "PBEsol+U search for the lowest filling of the orbitals, 3 runs (14 atoms, 8 k-points, spin-polarised, light settings): 8 to 11 s each on 4 vCPUs, summing to 29 s.", "PBEsol+U single point with band energies, 6 runs (14 atoms, 150 k-points, spin-polarised): from 26 s (bands at 15 k-points) to 90 s (bands at 259 k-points) on 16 vCPUs (AMD EPYC), summing to 4.5 min.", "PBEsol+U DFPT permittivity and Born charges with their ground state (14 atoms, 150 k-points, 294-point k-mesh for the density and further k-points of its own for the field's response, spin-polarised): 8.8 min on 32 vCPUs (Intel Xeon).", "PBEsol+U relaxation (14 atoms, 64 k-points, spin-polarised, 6 steps): 28 s on 16 vCPUs (AMD EPYC).", "PBEsol+U DFPT Γ-point phonons, permittivity and Born charges with their ground state (14 atoms, 150 k-points, 252-point k-mesh for the density and further k-points of its own for the field's response, spin-polarised): 15 min on 32 vCPUs (Intel Xeon).", "Together these used 60 vCPU-hours."]}}